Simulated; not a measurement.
{"formula": "V12SnGe3", "space_group": "Pmmm", "property": "magnetic ground state among collinear orders", "method": {"name": "r²SCAN", "program": "dft", "known_error": "On metals of V to Ni other than oxides and halides in our tests, it told rightly whether a magnet has a net moment or is an antiferromagnet in 82 of 96, made strong magnets' net moments 14% too large on average, and gave moments to 13 of 22 that have no magnetic order. Its competing phases and elements may have used any of our builds. Put on one zero, their energies agreed within 0.13 meV per atom in nine of ten, but about one magnetic run in fifty ended in another state."}, "notes": ["The moments are spins alone, and a site's is that within a sphere whose radius is about 0.4 of its atom's shortest bond.", "A label such as V1 counts that element's sites, in the structure's order.", "The values with spin–orbit coupling rest on a further run, with no atom moved and the spins started along c. All the others leave it out.", "Moments that are too large can reverse the polarisation's sign, as they do in iron.", "In our tests r²SCAN made most magnetic metals' net moments too large, a few by over half. A weak moment can be several times too large, and even a large one may not be real."], "caution": "Some of these results are doubtful; see the notes after them.", "structure": {"cell": {"a": 4.779, "b": 4.796, "c": 9.576}, "sites": [["V", "2i", 0.2351, 0, 0], ["V", "2j", 0.2548, 0, 0.5], ["V", "2r", 0, 0.5, 0.1331], ["V", "2r", 0, 0.5, 0.3758], ["V", "4v", 0.5, 0.2458, 0.2588], ["Sn", "1f", 0.5, 0.5, 0], ["Ge", "1h", 0.5, 0.5, 0.5], ["Ge", "2q", 0, 0, 0.2516]], "relaxed_in": "r²SCAN", "starting_structure": "a calculated one from the Alexandria database"}, "values": {"magnetic_order": "ferrimagnetic", "kind_of_order_is_decided_in_this_method": false, "net_moment_μB_per_formula_unit": 1.86, "magnetisation_T": 0.099, "site_moments_μB": {"V1": [0.5, -0.37], "V2": [0.41, -0.13], "V3": 0.18, "V4": 0.09, "V5": 0.11}, "spin_polarisation_at_fermi_level_percent": -19, "with_spin_orbit": {"sizes_of_spin_moments_μB": {"V": {"from": 0.08, "to": 0.46}}, "net_spin_moment_μB_per_formula_unit": 1.81}, "without_it_on_the_same_k_points": {"sizes_of_spin_moments_μB": {"V": {"from": 0.08, "to": 0.46}}, "net_spin_moment_μB_per_formula_unit": 1.81}, "list_of_orders": [{"order": "the ground state's order (spins opposed in all of the V1–V1 pairs at 2.25 Å)", "energy_meV_per_magnetic_atom": -0.2}, {"order": "parallel spins (0.2 μB on only 2/3 of the V)", "energy_meV_per_magnetic_atom": 0}, {"order": "no moments", "energy_meV_per_magnetic_atom": 8.2}]}, "ground_state": {"method": "r²SCAN", "program": "dft", "energy_above_hull_meV_per_atom": 21}, "notes_on_the_results": {"notes": ["By their coarse meshes of k-points, the list's energies can be several meV off.", "The polarisation is averaged over about 0.1 eV, and is negative since it favours the minority spin.", "The magnetic order is undecided, since the lowest states are too close to rank with confidence. One of them has a net moment of 2.2 μB per formula unit, and the values are for another. Spins are opposed in all of the V1–V1 pairs at 2.25 Å and in all at 2.53 Å. DFT often gives a metal weak moments that the real one lacks, so this one's may not be real.", "This is the lowest state found from 12 collinear starts. The list's distances and energies, per magnetic atom, are from rougher runs with fewer k-points, on the structure relaxed from parallel spins. With the full k-points, and relaxed only where that promised a gain, this state lies 0.5 meV per magnetic atom below parallel spins. Relaxing this order promised next to no gain, so its structure is the one to which the parallel start relaxed. The atoms that count as magnetic here are 1/4 of the V."]}}